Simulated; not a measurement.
{"formula": "Ru2Si3", "space_group": "Pbcn", "property": "relaxed structure and ground state", "method": {"name": "rVV10", "program": "VASP 6.6.1", "in_general": "The crystal is relaxed with density functional theory in VASP, a plane-wave PAW code, using rVV10, a nonlocal van der Waals functional, with spin. DFT starts from a learned potential's guess (PET-MAD or PET-OMat) where that lies near the starting structure, and from the starting structure too where the guess goes far. A few collinear magnetic orders are tried wherever a moment survives, and the relaxation keeps the starting symmetry unless such an order lowers it. All this is at 0 K, for perfectly ordered crystals, without zero-point energy, spin–orbit coupling or a Hubbard U. VASP gives the energies, forces and stresses, and our own optimiser moves the atoms and the cell, with the stress corrected for the finite cutoff."}, "structure": {"cell": {"a": 11.227, "b": 9.068, "c": 5.61}, "sites": [["Ru", "4c", 0, 0.0407, 0.25], ["Ru", "4c", 0, 0.5756, 0.25], ["Ru", "8d", 0.2458, 0.1876, 0.2384], ["Si", "8d", 0.0735, 0.2066, 0.9436], ["Si", "8d", 0.1328, 0.3968, 0.3968], ["Si", "8d", 0.1795, 0.0634, 0.5888]], "relaxed_in": "rVV10", "starting_structure": "a calculated one from the Materials Project", "before_relaxation": {"space_group": "Pbcn", "cell": {"a": 11.091, "b": 8.951, "c": 5.543}, "sites": [["Ru", "4c", 0, 0.0399, 0.25], ["Ru", "4c", 0, 0.5762, 0.25], ["Ru", "8d", 0.2456, 0.1878, 0.2369], ["Si", "8d", 0.0741, 0.2056, 0.9418], ["Si", "8d", 0.1321, 0.3962, 0.3963], ["Si", "8d", 0.1797, 0.0628, 0.5868]]}}, "values": {"volume_Å3_per_atom": 14.28, "density_g_per_cm3": 6.66, "formation_energy_eV_per_atom": -0.481, "band_gap_eV": 0.6, "least_direct_gap_eV": 0.6, "magnetic_order": "none"}, "notes_on_the_results": {"notes": ["Relaxed Ru₂Si₃: space group Pbcn, 40 atoms in the primitive cell, 14.28 Å³ per atom, 6.66 g/cm³", "Neighbours: Ru1 has 8 Si at 2.40 to 2.78 Å and 4 Ru (2 at 2.90 and 2 at 3.06 Å). Ru2 has 6 Si (2 at 2.35, 2 at 2.40 and 2 at 2.49 Å) and 4 Ru (2 at 3.03 and 2 at 3.12 Å). Ru3 has 8 Si (7 at 2.38 to 2.55 and 1 at 3.10 Å) and 4 Ru (3 at 3.03 and 1 at 3.06 Å). Si1 has 5 Ru at 2.40 to 2.62 Å and 3 Si (1 at 2.66, 1 at 2.73 and 1 at 2.84 Å). Si2 has 5 Ru (4 at 2.35 to 2.49 and 1 at 3.10 Å) and 3 Si (1 at 2.75, 1 at 2.81 and 1 at 3.02 Å). Si3 has 5 Ru at 2.38 to 2.78 Å and 4 Si at 2.66 to 2.84 Å.", "Formation energy: −0.481 eV per atom, from hcp Ru (space group P6_3/mmc) and Si (space group Fd-3m).", "Magnetism: no moments survive from a start with parallel spins.", "Band gap (rVV10): 0.60 eV, direct, at Γ."]}, "run_times": {"this_calculation": ["The learned potential PET-MAD, first guess at the structure, which DFT may not use (40 atoms): 13 s on 4 vCPUs (AMD EPYC).", "VASP, rVV10 single point, 2 runs (40 atoms): 5.7 min (32 k-points) and 5.7 min (8 k-points, spin-polarised, light settings) on 32 vCPUs.", "The learned potential PET-OMat, finite-difference Hessian to precondition DFT's relaxation (40 atoms): 16 s on 4 vCPUs (AMD EPYC).", "VASP, rVV10 relaxation (40 atoms, 16 k-points, 4 steps): 11 min on 32 vCPUs (AMD EPYC).", "VASP, rVV10 single point with band energies (40 atoms, 32 k-points, bands at 73 k-points): 15 min on 32 vCPUs (Intel Xeon).", "Together these used 20 vCPU-hours."]}}